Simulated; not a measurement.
{"formula": "MgS", "space_group": "Fm-3m", "property": "relaxed structure and ground state", "method": {"name": "rev-vdW-DF2", "program": "VASP 6.6.1", "in_general": "The crystal is relaxed with density functional theory in VASP, a plane-wave PAW code, using rev-vdW-DF2, a nonlocal van der Waals functional, with spin. DFT starts from a learned potential's guess (PET-MAD or PET-OMat) where that lies near the starting structure, and from the starting structure too where the guess goes far. A few collinear magnetic orders are tried wherever a moment survives, and the relaxation keeps the starting symmetry unless such an order lowers it. All this is at 0 K, for perfectly ordered crystals, without zero-point energy, spin–orbit coupling or a Hubbard U. VASP gives the energies, forces and stresses, and our own optimiser moves the atoms and the cell, with the stress corrected for the finite cutoff."}, "structure": {"cell": {"a": 5.208}, "sites": [["Mg", "4a", 0, 0, 0], ["S", "4b", 0.5, 0.5, 0.5]], "relaxed_in": "rev-vdW-DF2", "starting_structure": "a measured one from the Crystallography Open Database", "before_relaxation": {"space_group": "Fm-3m", "cell": {"a": 5.203}, "sites": [["Mg", "4a", 0, 0, 0], ["S", "4b", 0.5, 0.5, 0.5]]}}, "values": {"volume_Å3_per_atom": 17.66, "density_g_per_cm3": 2.65, "formation_energy_eV_per_atom": -1.556, "band_gap_eV": 2.75, "least_direct_gap_eV": 3.7, "magnetic_order": "none"}, "measured": ["Measured at an unlisted temperature: a = 5.203 Å (Wyckoff, Crystal Structures, volume 1, 1963; COD 9008672). The relaxed volume is 0.3% larger."], "notes_on_the_results": {"notes": ["Relaxed MgS: space group Fm-3m, 2 atoms in the primitive cell, 17.66 Å³ per atom, 2.65 g/cm³", "Neighbours: Mg has 6 S at 2.60 Å [MgS₆ octahedron]. S has 6 Mg at 2.60 Å. The shortest Mg–Mg distance is 3.68 Å.", "Formation energy: −1.556 eV per atom, from hcp Mg (space group P6_3/mmc) and orthorhombic S₈ (space group Fddd).", "Magnetism: no moments survive from a start with parallel spins.", "Band gap (rev-vdW-DF2): 2.75 eV, indirect, from Γ to X. The least direct gap is 3.70 eV, at Γ."]}, "run_times": {"this_calculation": ["VASP, rev-vdW-DF2 single point, 2 runs (2 atoms): 6 s (8×8×8 k-mesh) and 8 s (5×5×5 k-mesh, spin-polarised, light settings) on 16 vCPUs (AMD EPYC).", "The learned potential PET-OMat, finite-difference Hessian to precondition DFT's relaxation (2 atoms): 12 s on 4 vCPUs (AMD EPYC).", "VASP, rev-vdW-DF2 relaxation (2 atoms, 5×5×5 k-mesh, 3 steps): 15 s on 16 vCPUs (AMD EPYC).", "VASP, rev-vdW-DF2 single point with band energies (2 atoms, 6×6×6 k-mesh, bands at 119 k-points): 24 s on 16 vCPUs (AMD EPYC).", "Together these used 15 vCPU-minutes."]}}